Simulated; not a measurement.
{"material": "MoPt₂Si₃ on Si(001)", "family": "metallic compounds on silicon and germanium", "design": {"semiconductor": "Si", "face": "(001)", "contact": "MoPt2Si3"}, "name": "MoPt₂Si₃ on Si(001)", "semiconductor": "Si", "semiconductor_face": "(001)", "contact": "MoPt2Si3", "contact_structure": "relaxed from COD 1563776", "contact_space_group": "Pmc2_1", "spin": "none, so any magnetic order is left out", "terminating_element": null, "segregated_element": null, "method": "Periodic cells of alternating semiconductor and contact, each with two interfaces and its own orientation of the contact, which takes the strain. The learned potential PET-MAD chose each cell's endings and arrangement. Our DFT code then relaxed all but the semiconductor's middle in r²SCAN (PAW, 480 eV). A barrier joins r²SCAN's Fermi level to the bulk's HSE06 band edges through the electrostatic potential in that middle, with spin–orbit coupling in the valence edge. It and the interface energy are means of the cell's two interfaces. The interface energy is against the bulk semiconductor and the strained contact, whose strain energy is the learned potential's, at the chemical potentials given, which are in the middle of any range that is left free, and against the pure element for any added atoms. That with no reservoir has each cell at the potentials that favour it least, of those that the two crystals allow. A relaxation has settled once its forces are under 0.12 eV/Å and the next step promises under 0.03 eV, or once they are under 0.35 eV/Å and two steps have gained under 0.03 eV.", "check_against_measurements": {"summary": "This method failed its comparison with measurements on such contacts. Against published barriers of 12 compound contacts on Si and Ge, half of them sputtered nitrides and most with one reading, it was 0.30 eV off (root mean square). The difference between two contacts was 0.36 eV off, which is worse than the 0.26 eV of predicting none, and had the right sign in only 7 of 18 pairs that differ by 0.2 eV or more. Three of the nitrides, including the worst miss, had an amorphous layer at the interface, which the calculation lacks, but it fails without them too. SiGe and interface energies are unchecked. So these values are this method's, and aren't known to be a real contact's.", "properties": {}}, "notes": ["every interface is clean and at 0 K; the search lets the outer 3 to 4 Å of each crystal mix, which for a reactive metal can take up most or all of the contact, as that may be only 11 Å thick", "the search is short and can miss the lowest arrangement, and the barriers have no image lowering or band bending", "the k-mesh is shifted to leave out the zone's centre, so states at a band's very edge aren't sampled; a negative barrier means that the Fermi level lies in the band, and its size is rough", "VASP supplied the band edges' small steps from the k-mesh to the true extrema, and the spin–orbit shift"], "caution": "Some of these results are doubtful; see the notes after them.", "electron_barrier_eV": 0.72, "hole_barrier_eV": 0.4, "hse06_band_gap_eV": 1.12, "interface_energy_J_per_m2": 0.35, "interface_energy_with_no_reservoir_J_per_m2": 2.35, "values_are": "means over the cells", "cells_without_a_result": 0, "barrier_standard_error_eV": 0.1, "barrier_standard_error_is": "from the 0.14 eV by which such a contact's cells usually scatter", "chemical_potentials_against_the_elements_eV": {"Si": 0.0, "Mo": -1.94, "Pt": -0.97}, "cells": [{"contact_face": "(010)", "contact_strains_percent": [4.0, -1.1], "area_angstrom2": 59.2, "formula": "Mo6Pt27Si103", "electron_barrier_eV": 0.73, "hole_barrier_eV": 0.39, "interface_energy_J_per_m2": 0.39, "rough_electron_barriers_at_the_semiconductors_upper_and_lower_faces_from_the_field_in_its_middle_eV": [0.78, 0.68], "k_mesh": [6, 4, 1], "largest_force_eV_per_angstrom": 0.115, "relaxation_settled": true, "thickest_mixed_layer_angstrom": 0.0, "contact_atoms": 63, "contact_atoms_over_3.6_angstrom_from_the_semiconductors": 45, "structure_from_the_learned_potential": {"lattice_angstrom": [[3.846, 3.846, 0.0], [-7.693, 7.693, 0.0], [-0.187, -3.103, 41.06]], "species": ["Pt", "Pt", "Pt", "Pt", "Pt", "Pt", "Si", "Si", "Si", "Si", "Si", "Si", "Pt", "Pt", "Pt", "Pt", "Si", "Si", "Si", "Si", "Si", "Si", "Si", "Si", "Si", "Si", "Si", "Si", "Si", "Si", "Si", "Si", "Si", "Si", "Si", "Si", "Si", "Si", "Si", "Si", "Si", "Si", "Si", "Si", "Si", "Si", "Si", "Si", "Si", "Si", "Si", "Si", "Si", "Si", "Si", "Si", "Si", "Si", "Si", "Si", "Si", "Si", "Si", "Si", "Si", "Si", "Si", "Si", "Si", "Si", "Si", "Si", "Si", "Si", "Si", "Si", "Si", "Si", "Si", "Si", "Si", "Si", "Si", "Si", "Si", "Si", "Si", "Si", "Pt", "Si", "Pt", "Pt", "Pt", "Pt", "Si", "Si", "Si", "Si", "Si", "Si", "Pt", "Pt", "Pt", "Pt", "Pt", "Pt", "Si", "Si", "Si", "Si", "Si", "Si", "Pt", "Pt", "Pt", "Mo", "Mo", "Mo", "Si", "Si", "Si", "Si", "Si", "Si", "Mo", "Mo", "Mo", "Pt", "Pt", "Pt", "Si", "Si", "Si", "Si", "Si", "Si"], "cartesian_positions_angstrom": [[0.46, 5.618, -16.777], [2.983, 3.062, -16.673], [-2.166, 8.18, -16.594], [-1.473, 3.734, -16.091], [-4.131, 6.311, -16.053], [1.02, 1.199, -16.014], [-4.273, 8.733, -15.319], [0.952, 3.635, -15.213], [-1.47, 6.289, -15.208], [0.907, 6.395, -14.523], [3.619, 3.795, -14.38], [-1.364, 8.92, -14.285], [-2.766, 4.914, -13.736], [-5.644, 7.707, -13.432], [-3.463, 9.397, -13.205], [1.833, 4.67, -13.128], [-2.049, 7.106, -12.77], [-1.781, 3.139, -12.408], [0.04, 0.129, -11.776], [-4.104, 7.616, -11.581], [-0.082, 7.701, -11.568], [0.24, 3.879, -11.543], [-3.86, 9.668, -10.331], [0.134, 1.94, -10.216], [-3.924, 5.742, -10.17], [-0.001, 5.76, -10.157], [-1.859, 1.923, -8.88], [-1.997, 9.618, -8.858], [-1.956, 5.778, -8.839], [-5.7, 9.629, -8.837], [-1.918, 3.839, -7.495], [1.949, 3.863, -7.486], [-5.759, 7.695, -7.492], [-1.957, 7.7, -7.484], [0.016, 0.007, -6.12], [0.007, 3.851, -6.131], [-0.008, 7.692, -6.136], [-3.856, 7.686, -6.109], [0.0, 1.923, -4.76], [0.0, 5.77, -4.76], [-3.846, 5.77, -4.76], [-3.846, 9.616, -4.76], [-5.77, 5.77, -3.4], [1.923, 1.923, -3.4], [-1.923, 1.923, -3.4], [-1.923, 5.77, -3.4], [-5.77, 7.693, -2.04], [1.923, 3.846, -2.04], [-1.923, 3.846, -2.04], [-1.923, 7.693, -2.04], [0.0, 7.693, -0.68], [-3.846, 7.693, -0.68], [0.0, 0.0, -0.68], [0.0, 3.846, -0.68], [-3.846, 5.77, 0.68], [-3.846, 9.616, 0.68], [0.0, 1.923, 0.68], [0.0, 5.77, 0.68], [-1.923, 1.923, 2.04], [-1.923, 5.77, 2.04], [-1.923, 9.616, 2.04], [-5.77, 9.616, 2.04], [-1.923, 3.846, 3.4], [-1.923, 7.693, 3.4], [-5.77, 7.693, 3.4], [1.923, 3.846, 3.4], [0.0, 0.0, 4.76], [0.0, 3.846, 4.76], [-3.846, 3.846, 4.76], [-3.846, 7.693, 4.76], [-0.013, 1.91, 6.135], [0.022, 5.774, 6.139], [-3.824, 5.772, 6.116], [-3.891, 9.62, 6.116], [-5.786, 5.815, 7.404], [-1.897, 5.783, 7.497], [-5.804, 9.55, 7.523], [-1.91, 1.927, 7.542], [-1.952, 7.788, 8.758], [1.905, 3.793, 8.85], [-1.855, 3.884, 8.921], [-5.766, 7.607, 8.912], [-3.896, 4.063, 10.134], [-3.891, 11.318, 10.207], [-3.774, 7.549, 10.251], [0.088, 3.92, 10.396], [-0.211, 1.794, 11.394], [-0.903, 6.14, 11.471], [-3.196, 5.743, 11.66], [-4.081, 9.418, 11.695], [1.256, 5.413, 12.245], [-1.807, 8.334, 12.421], [-1.187, 3.988, 12.882], [-6.119, 8.917, 12.977], [-3.515, 3.784, 13.414], [-6.212, 6.573, 13.469], [-0.759, 0.965, 13.658], [-4.854, 10.204, 14.454], [-2.566, 7.472, 14.458], [0.235, 5.024, 14.466], [0.167, 2.57, 15.224], [-4.905, 7.65, 15.279], [-2.378, 5.096, 15.282], [-0.434, 6.997, 15.712], [-2.957, 9.547, 15.8], [2.135, 4.437, 15.919], [-4.249, 5.759, 16.676], [-6.828, 8.338, 16.705], [-1.686, 3.172, 16.694], [-1.652, 5.789, 17.57], [-4.21, 8.347, 17.589], [0.887, 3.2, 17.594], [-1.715, 8.273, 18.158], [-4.282, 10.841, 18.194], [0.832, 5.715, 18.191], [-3.64, 6.359, 19.155], [-6.206, 8.931, 19.16], [-1.082, 3.796, 19.155], [-3.635, 3.809, 19.504], [-6.189, 6.368, 19.503], [-1.067, 1.245, 19.517], [-1.707, 5.734, 20.732], [-4.261, 8.285, 20.729], [0.858, 3.166, 20.73], [-1.718, 8.29, 21.084], [-4.28, 10.851, 21.082], [0.844, 5.731, 21.083], [-3.631, 6.346, 22.068], [-6.189, 8.906, 22.034], [-1.083, 3.801, 22.049], [-3.575, 3.864, 22.668], [-6.159, 6.424, 22.666], [-1.021, 1.282, 22.638], [-2.349, 7.69, 23.564], [-4.898, 10.254, 23.555], [0.23, 5.124, 23.548]]}, "structure_relaxed_in_r2scan": {"lattice_angstrom": [[3.846, 3.846, 0.0], [-7.693, 7.693, 0.0], [-0.164, -3.072, 40.999]], "species": ["Pt", "Pt", "Pt", "Pt", "Pt", "Pt", "Si", "Si", "Si", "Si", "Si", "Si", "Pt", "Pt", "Pt", "Pt", "Si", "Si", "Si", "Si", "Si", "Si", "Si", "Si", "Si", "Si", "Si", "Si", "Si", "Si", "Si", "Si", "Si", "Si", "Si", "Si", "Si", "Si", "Si", "Si", "Si", "Si", "Si", "Si", "Si", "Si", "Si", "Si", "Si", "Si", "Si", "Si", "Si", "Si", "Si", "Si", "Si", "Si", "Si", "Si", "Si", "Si", "Si", "Si", "Si", "Si", "Si", "Si", "Si", "Si", "Si", "Si", "Si", "Si", "Si", "Si", "Si", "Si", "Si", "Si", "Si", "Si", "Si", "Si", "Si", "Si", "Si", "Si", "Pt", "Si", "Pt", "Pt", "Pt", "Pt", "Si", "Si", "Si", "Si", "Si", "Si", "Pt", "Pt", "Pt", "Pt", "Pt", "Pt", "Si", "Si", "Si", "Si", "Si", "Si", "Pt", "Pt", "Pt", "Mo", "Mo", "Mo", "Si", "Si", "Si", "Si", "Si", "Si", "Mo", "Mo", "Mo", "Pt", "Pt", "Pt", "Si", "Si", "Si", "Si", "Si", "Si"], "cartesian_positions_angstrom": [[0.449, 5.59, -16.763], [2.975, 3.041, -16.644], [-2.184, 8.177, -16.552], [-1.489, 3.697, -16.037], [-4.135, 6.291, -16.02], [0.99, 1.196, -16.011], [-4.28, 8.733, -15.264], [0.952, 3.633, -15.197], [-1.492, 6.314, -15.154], [0.85, 6.358, -14.502], [3.612, 3.78, -14.365], [-1.393, 8.993, -14.199], [-2.755, 4.894, -13.706], [-5.658, 7.698, -13.434], [-3.516, 9.439, -13.111], [1.836, 4.655, -13.131], [-2.07, 7.144, -12.76], [-1.724, 3.11, -12.464], [-0.011, 0.138, -11.765], [-4.124, 7.602, -11.572], [-0.081, 7.708, -11.594], [0.251, 3.864, -11.533], [-3.86, 9.67, -10.338], [0.137, 1.931, -10.202], [-3.923, 5.735, -10.169], [0.026, 5.752, -10.173], [-1.854, 1.918, -8.873], [-1.994, 9.609, -8.86], [-1.938, 5.794, -8.853], [-5.699, 9.621, -8.835], [-1.906, 3.846, -7.507], [1.951, 3.858, -7.484], [-5.754, 7.687, -7.492], [-1.959, 7.699, -7.479], [0.017, 0.008, -6.121], [0.011, 3.85, -6.13], [-0.001, 7.693, -6.142], [-3.856, 7.684, -6.107], [0.0, 1.923, -4.76], [0.0, 5.77, -4.76], [-3.846, 5.77, -4.76], [-3.846, 9.616, -4.76], [-5.77, 5.77, -3.4], [1.923, 1.923, -3.4], [-1.923, 1.923, -3.4], [-1.923, 5.77, -3.4], [-5.77, 7.693, -2.04], [1.923, 3.846, -2.04], [-1.923, 3.846, -2.04], [-1.923, 7.693, -2.04], [0.0, 7.693, -0.68], [-3.846, 7.693, -0.68], [0.0, 0.0, -0.68], [0.0, 3.846, -0.68], [-3.846, 5.77, 0.68], [-3.846, 9.616, 0.68], [0.0, 1.923, 0.68], [0.0, 5.77, 0.68], [-1.923, 1.923, 2.04], [-1.923, 5.77, 2.04], [-1.923, 9.616, 2.04], [-5.77, 9.616, 2.04], [-1.923, 3.846, 3.4], [-1.923, 7.693, 3.4], [-5.77, 7.693, 3.4], [1.923, 3.846, 3.4], [0.0, 0.0, 4.76], [0.0, 3.846, 4.76], [-3.846, 3.846, 4.76], [-3.846, 7.693, 4.76], [-0.019, 1.903, 6.132], [0.021, 5.771, 6.137], [-3.823, 5.766, 6.114], [-3.889, 9.618, 6.12], [-5.778, 5.777, 7.41], [-1.898, 5.758, 7.493], [-5.813, 9.549, 7.512], [-1.916, 1.914, 7.543], [-1.926, 7.738, 8.77], [1.884, 3.776, 8.859], [-1.847, 3.867, 8.923], [-5.764, 7.594, 8.884], [-3.853, 4.023, 10.166], [-3.891, 11.282, 10.156], [-3.785, 7.538, 10.225], [0.058, 3.895, 10.424], [-0.2, 1.728, 11.364], [-0.951, 6.124, 11.545], [-3.254, 5.759, 11.697], [-4.102, 9.411, 11.662], [1.276, 5.547, 12.234], [-1.846, 8.32, 12.422], [-1.139, 4.072, 12.891], [-6.104, 8.942, 12.957], [-3.518, 3.816, 13.432], [-6.175, 6.594, 13.439], [-0.748, 1.035, 13.639], [-4.88, 10.253, 14.436], [-2.536, 7.521, 14.499], [0.245, 5.069, 14.498], [0.212, 2.575, 15.232], [-4.889, 7.635, 15.259], [-2.416, 5.114, 15.248], [-0.453, 6.997, 15.78], [-2.991, 9.587, 15.788], [2.141, 4.479, 15.901], [-4.245, 5.782, 16.678], [-6.811, 8.367, 16.694], [-1.672, 3.213, 16.676], [-1.651, 5.807, 17.579], [-4.202, 8.366, 17.579], [0.904, 3.236, 17.592], [-1.716, 8.291, 18.138], [-4.279, 10.86, 18.17], [0.836, 5.75, 18.165], [-3.639, 6.365, 19.141], [-6.208, 8.939, 19.145], [-1.085, 3.815, 19.147], [-3.633, 3.824, 19.506], [-6.186, 6.384, 19.501], [-1.066, 1.264, 19.507], [-1.705, 5.745, 20.716], [-4.258, 8.294, 20.709], [0.853, 3.18, 20.718], [-1.722, 8.292, 21.064], [-4.286, 10.86, 21.063], [0.84, 5.738, 21.069], [-3.625, 6.355, 22.06], [-6.176, 8.905, 22.019], [-1.081, 3.817, 22.05], [-3.56, 3.889, 22.642], [-6.136, 6.443, 22.626], [-1.012, 1.303, 22.608], [-2.334, 7.703, 23.552], [-4.904, 10.267, 23.53], [0.24, 5.14, 23.541]]}}, {"contact_face": "(010)", "contact_strains_percent": [-1.1, -6.4], "area_angstrom2": 88.8, "formula": "Mo10Pt43Si158", "electron_barrier_eV": 0.71, "hole_barrier_eV": 0.41, "interface_energy_J_per_m2": 0.32, "k_mesh": [6, 2, 1], "largest_force_eV_per_angstrom": 0.074, "relaxation_settled": true, "thickest_mixed_layer_angstrom": 1.8, "contact_atoms": 103, "contact_atoms_over_3.6_angstrom_from_the_semiconductors": 69, "structure_from_the_learned_potential": {"lattice_angstrom": [[3.846, 3.846, 0.0], [-11.539, 11.539, 0.0], [-1.734, 3.47, 41.438]], "species": ["Pt", "Pt", "Pt", "Pt", "Pt", "Pt", "Pt", "Pt", "Pt", "Pt", "Si", "Si", "Si", "Si", "Si", "Si", "Si", "Si", "Si", "Si", "Pt", "Pt", "Pt", "Pt", "Pt", "Pt", "Si", "Si", "Si", "Pt", "Si", "Si", "Si", "Si", "Si", "Si", "Si", "Si", "Si", "Si", "Si", "Si", "Si", "Si", "Si", "Si", "Si", "Si", "Si", "Si", "Si", "Si", "Si", "Si", "Si", "Si", "Si", "Si", "Si", "Si", "Si", "Si", "Si", "Si", "Si", "Si", "Si", "Si", "Si", "Si", "Si", "Si", "Si", "Si", "Si", "Si", "Si", "Si", "Si", "Si", "Si", "Si", "Si", "Si", "Si", "Si", "Si", "Si", "Si", "Si", "Si", "Si", "Si", "Si", "Si", "Si", "Si", "Si", "Si", "Si", "Si", "Si", "Si", "Si", "Si", "Si", "Si", "Si", "Si", "Si", "Si", "Si", "Si", "Si", "Si", "Si", "Si", "Si", "Si", "Si", "Si", "Si", "Si", "Si", "Si", "Si", "Si", "Si", "Si", "Si", "Si", "Si", "Si", "Pt", "Si", "Si", "Pt", "Pt", "Pt", "Pt", "Pt", "Si", "Si", "Si", "Si", "Si", "Si", "Si", "Si", "Si", "Si", "Pt", "Pt", "Pt", "Pt", "Pt", "Pt", "Pt", "Pt", "Pt", "Pt", "Si", "Si", "Si", "Si", "Si", "Si", "Si", "Si", "Si", "Si", "Pt", "Pt", "Pt", "Pt", "Pt", "Mo", "Mo", "Mo", "Mo", "Mo", "Si", "Si", "Si", "Si", "Si", "Si", "Si", "Si", "Si", "Si", "Mo", "Mo", "Mo", "Mo", "Mo", "Pt", "Pt", "Pt", "Pt", "Pt", "Si", "Si", "Si", "Si", "Si", "Si", "Si", "Si", "Si", "Si"], "cartesian_positions_angstrom": [[-3.096, 5.057, -16.4], [-0.765, 2.693, -16.367], [-5.442, 7.44, -16.413], [-7.618, 9.629, -16.433], [-10.002, 11.92, -16.192], [-5.654, 11.524, -15.873], [-8.039, 13.806, -15.685], [-3.518, 9.356, -15.678], [1.131, 4.651, -15.616], [-1.204, 7.021, -15.604], [-2.653, 3.205, -14.871], [-9.452, 9.997, -14.869], [-4.893, 5.7, -14.809], [-0.242, 0.898, -14.642], [-5.289, 8.304, -14.158], [-6.992, 10.032, -14.142], [0.033, 3.185, -14.0], [-2.672, 6.08, -13.868], [-4.559, 10.601, -13.805], [-9.163, 12.699, -13.757], [-6.712, 12.315, -13.413], [2.285, 3.453, -13.16], [-2.296, 8.378, -13.14], [0.251, 5.846, -12.959], [-1.854, 4.118, -12.836], [-8.845, 10.635, -12.564], [-6.066, 6.932, -12.406], [-0.288, 7.924, -11.868], [-11.16, 11.291, -11.675], [-4.424, 11.565, -11.655], [0.386, 3.687, -11.587], [-3.973, 7.71, -11.487], [-6.904, 11.623, -11.125], [0.036, 5.774, -10.421], [0.142, 1.738, -10.308], [-7.817, 9.572, -10.227], [-4.027, 9.705, -10.225], [-3.869, 5.749, -10.209], [-7.594, 13.525, -9.995], [-1.864, 1.925, -9.011], [-1.877, 5.724, -8.96], [-2.005, 9.623, -8.898], [-5.878, 9.599, -8.813], [-9.596, 13.451, -8.808], [-9.557, 9.711, -8.669], [-1.886, 3.819, -7.562], [-1.928, 7.666, -7.558], [1.908, 3.891, -7.539], [-5.792, 7.664, -7.476], [-5.777, 11.539, -7.455], [-9.597, 11.609, -7.364], [-7.698, 7.68, -6.107], [-7.666, 11.552, -6.071], [-3.833, 3.842, -6.174], [-3.839, 7.681, -6.144], [-11.574, 11.552, -6.116], [0.003, 3.849, -6.142], [-7.693, 9.616, -4.76], [-7.693, 13.462, -4.76], [-3.846, 5.77, -4.76], [-3.846, 9.616, -4.76], [0.0, 1.923, -4.76], [0.0, 5.77, -4.76], [-5.77, 5.77, -3.4], [-5.77, 9.616, -3.4], [-1.923, 1.923, -3.4], [-1.923, 5.77, -3.4], [-9.616, 9.616, -3.4], [-9.616, 13.462, -3.4], [-5.77, 7.693, -2.04], [-5.77, 11.539, -2.04], [-1.923, 3.846, -2.04], [-1.923, 7.693, -2.04], [-9.616, 11.539, -2.04], [1.923, 3.846, -2.04], [-3.846, 3.846, -0.68], [-3.846, 7.693, -0.68], [-11.539, 11.539, -0.68], [0.0, 3.846, -0.68], [-7.693, 7.693, -0.68], [-7.693, 11.539, -0.68], [-3.846, 5.77, 0.68], [-3.846, 9.616, 0.68], [0.0, 1.923, 0.68], [0.0, 5.77, 0.68], [-7.693, 9.616, 0.68], [-7.693, 13.462, 0.68], [-1.923, 1.923, 2.04], [-1.923, 5.77, 2.04], [-9.616, 9.616, 2.04], [-9.616, 13.462, 2.04], [-5.77, 5.77, 2.04], [-5.77, 9.616, 2.04], [-1.923, 3.846, 3.4], [-1.923, 7.693, 3.4], [-9.616, 11.539, 3.4], [1.923, 3.846, 3.4], [-5.77, 7.693, 3.4], [-5.77, 11.539, 3.4], [-11.539, 11.539, 4.76], [0.0, 3.846, 4.76], [-7.693, 7.693, 4.76], [-7.693, 11.539, 4.76], [-3.846, 3.846, 4.76], [-3.846, 7.693, 4.76], [0.002, 1.912, 6.103], [0.018, 5.779, 6.121], [-7.718, 9.62, 6.13], [-7.701, 13.457, 6.138], [-3.834, 5.777, 6.112], [-3.858, 9.609, 6.144], [-1.906, 5.813, 7.471], [-9.644, 13.42, 7.482], [-1.897, 9.599, 7.482], [-1.894, 1.919, 7.481], [-5.811, 9.62, 7.504], [-9.634, 9.621, 7.527], [-1.827, 3.884, 8.795], [1.87, 3.806, 8.803], [-5.808, 7.667, 8.832], [-5.806, 11.545, 8.896], [-1.828, 7.7, 8.894], [-9.67, 11.542, 8.932], [-3.85, 7.734, 10.124], [-3.873, 11.374, 10.224], [-7.743, 11.519, 10.276], [-3.644, 3.73, 10.264], [3.727, 3.864, 10.236], [0.038, 4.009, 10.267], [-0.718, 2.023, 11.332], [-3.544, 5.795, 11.39], [-7.69, 9.512, 11.46], [-3.91, 9.499, 11.678], [0.734, 5.746, 11.811], [-8.54, 13.955, 11.939], [-1.484, 6.722, 12.266], [-9.989, 10.227, 12.62], [-1.701, 9.136, 12.669], [-7.777, 11.872, 12.675], [0.89, 2.982, 12.945], [-5.862, 9.564, 13.11], [-1.771, 3.141, 13.591], [-10.84, 12.209, 13.64], [-5.994, 7.325, 13.795], [-3.46, 4.888, 13.874], [-8.16, 9.34, 13.873], [-0.272, 6.185, 14.357], [2.343, 4.1, 14.483], [-4.586, 10.894, 14.589], [-7.038, 13.189, 14.658], [-2.451, 8.51, 14.76], [-7.11, 10.824, 15.472], [-9.451, 13.169, 15.419], [-2.525, 6.238, 15.556], [-0.294, 3.949, 15.474], [-4.746, 8.416, 15.562], [1.65, 5.853, 15.935], [-0.526, 8.068, 16.235], [-5.181, 12.718, 16.201], [-2.887, 10.409, 16.256], [-7.492, 15.034, 16.201], [-8.945, 11.35, 17.015], [0.266, 2.092, 17.0], [-2.011, 4.396, 17.12], [-4.304, 6.656, 17.159], [-6.604, 8.994, 17.096], [-6.444, 11.463, 17.887], [-8.759, 13.841, 17.867], [0.456, 4.57, 17.812], [-1.816, 6.87, 17.956], [-4.126, 9.152, 17.952], [-6.33, 13.85, 18.596], [2.788, 4.731, 18.558], [0.602, 6.9, 18.642], [-1.751, 9.253, 18.69], [-4.051, 11.565, 18.66], [-8.312, 11.968, 19.497], [0.927, 2.73, 19.504], [-1.368, 5.021, 19.58], [-3.668, 7.314, 19.623], [-5.973, 9.63, 19.569], [-8.373, 9.562, 20.096], [-10.756, 11.846, 19.98], [-1.451, 2.637, 20.147], [-3.777, 4.882, 20.125], [-6.082, 7.224, 20.147], [-6.457, 11.492, 21.076], [-8.818, 13.772, 21.125], [0.472, 4.552, 21.122], [-1.85, 6.806, 21.244], [-4.166, 9.149, 21.214], [-6.381, 13.888, 21.622], [2.864, 4.636, 21.673], [0.564, 6.938, 21.75], [-1.746, 9.25, 21.762], [-4.065, 11.575, 21.708], [-8.288, 11.939, 22.545], [0.909, 2.752, 22.621], [-1.298, 4.965, 22.688], [-3.662, 7.336, 22.675], [-6.022, 9.697, 22.612], [-8.391, 9.574, 23.357], [-10.658, 11.882, 23.291], [-1.424, 2.608, 23.408], [-3.738, 4.934, 23.399], [-6.079, 7.287, 23.378], [-6.976, 13.221, 24.041], [2.244, 3.961, 24.162], [-0.066, 6.301, 24.237], [-2.411, 8.652, 24.255], [-4.744, 10.961, 24.204]]}, "structure_relaxed_in_r2scan": {"lattice_angstrom": [[3.846, 3.846, 0.0], [-11.539, 11.539, 0.0], [-1.697, 3.483, 41.359]], "species": ["Pt", "Pt", "Pt", "Pt", "Pt", "Pt", "Pt", "Pt", "Pt", "Pt", "Si", "Si", "Si", "Si", "Si", "Si", "Si", "Si", "Si", "Si", "Pt", "Pt", "Pt", "Pt", "Pt", "Pt", "Si", "Si", "Si", "Pt", "Si", "Si", "Si", "Si", "Si", "Si", "Si", "Si", "Si", "Si", "Si", "Si", "Si", "Si", "Si", "Si", "Si", "Si", "Si", "Si", "Si", "Si", "Si", "Si", "Si", "Si", "Si", "Si", "Si", "Si", "Si", "Si", "Si", "Si", "Si", "Si", "Si", "Si", "Si", "Si", "Si", "Si", "Si", "Si", "Si", "Si", "Si", "Si", "Si", "Si", "Si", "Si", "Si", "Si", "Si", "Si", "Si", "Si", "Si", "Si", "Si", "Si", "Si", "Si", "Si", "Si", "Si", "Si", "Si", "Si", "Si", "Si", "Si", "Si", "Si", "Si", "Si", "Si", "Si", "Si", "Si", "Si", "Si", "Si", "Si", "Si", "Si", "Si", "Si", "Si", "Si", "Si", "Si", "Si", "Si", "Si", "Si", "Si", "Si", "Si", "Si", "Si", "Si", "Pt", "Si", "Si", "Pt", "Pt", "Pt", "Pt", "Pt", "Si", "Si", "Si", "Si", "Si", "Si", "Si", "Si", "Si", "Si", "Pt", "Pt", "Pt", "Pt", "Pt", "Pt", "Pt", "Pt", "Pt", "Pt", "Si", "Si", "Si", "Si", "Si", "Si", "Si", "Si", "Si", "Si", "Pt", "Pt", "Pt", "Pt", "Pt", "Mo", "Mo", "Mo", "Mo", "Mo", "Si", "Si", "Si", "Si", "Si", "Si", "Si", "Si", "Si", "Si", "Mo", "Mo", "Mo", "Mo", "Mo", "Pt", "Pt", "Pt", "Pt", "Pt", "Si", "Si", "Si", "Si", "Si", "Si", "Si", "Si", "Si", "Si"], "cartesian_positions_angstrom": [[-3.102, 5.011, -16.341], [-0.746, 2.652, -16.307], [-5.444, 7.421, -16.379], [-7.6, 9.577, -16.382], [-10.006, 11.881, -16.182], [-5.662, 11.49, -15.844], [-8.051, 13.773, -15.648], [-3.489, 9.311, -15.711], [1.123, 4.628, -15.593], [-1.21, 6.972, -15.572], [-2.63, 3.181, -14.841], [-9.436, 9.981, -14.85], [-4.898, 5.691, -14.777], [-0.235, 0.864, -14.647], [-5.345, 8.275, -14.155], [-6.991, 10.04, -14.106], [0.039, 3.164, -13.95], [-2.661, 6.033, -13.829], [-4.514, 10.516, -13.804], [-9.12, 12.742, -13.679], [-6.709, 12.315, -13.377], [2.285, 3.498, -13.119], [-2.271, 8.335, -13.113], [0.159, 5.844, -12.98], [-1.872, 4.069, -12.765], [-8.856, 10.653, -12.551], [-6.037, 6.904, -12.39], [-0.286, 7.915, -11.83], [-11.162, 11.268, -11.64], [-4.417, 11.523, -11.671], [0.374, 3.663, -11.548], [-3.945, 7.695, -11.448], [-6.921, 11.593, -11.11], [0.041, 5.738, -10.415], [0.131, 1.697, -10.28], [-7.828, 9.507, -10.208], [-4.028, 9.685, -10.198], [-3.855, 5.74, -10.164], [-7.593, 13.498, -9.97], [-1.865, 1.915, -9.002], [-1.861, 5.721, -8.94], [-2.011, 9.626, -8.885], [-5.881, 9.616, -8.798], [-9.6, 13.447, -8.794], [-9.557, 9.702, -8.651], [-1.88, 3.811, -7.553], [-1.925, 7.667, -7.552], [1.902, 3.884, -7.529], [-5.791, 7.668, -7.468], [-5.779, 11.542, -7.435], [-9.597, 11.604, -7.354], [-7.696, 7.679, -6.1], [-7.67, 11.553, -6.064], [-3.833, 3.846, -6.173], [-3.835, 7.683, -6.141], [-11.576, 11.552, -6.114], [0.003, 3.847, -6.134], [-7.693, 9.616, -4.76], [-7.693, 13.462, -4.76], [-3.846, 5.77, -4.76], [-3.846, 9.616, -4.76], [0.0, 1.923, -4.76], [0.0, 5.77, -4.76], [-5.77, 5.77, -3.4], [-5.77, 9.616, -3.4], [-1.923, 1.923, -3.4], [-1.923, 5.77, -3.4], [-9.616, 9.616, -3.4], [-9.616, 13.462, -3.4], [-5.77, 7.693, -2.04], [-5.77, 11.539, -2.04], [-1.923, 3.846, -2.04], [-1.923, 7.693, -2.04], [-9.616, 11.539, -2.04], [1.923, 3.846, -2.04], [-3.846, 3.846, -0.68], [-3.846, 7.693, -0.68], [-11.539, 11.539, -0.68], [0.0, 3.846, -0.68], [-7.693, 7.693, -0.68], [-7.693, 11.539, -0.68], [-3.846, 5.77, 0.68], [-3.846, 9.616, 0.68], [0.0, 1.923, 0.68], [0.0, 5.77, 0.68], [-7.693, 9.616, 0.68], [-7.693, 13.462, 0.68], [-1.923, 1.923, 2.04], [-1.923, 5.77, 2.04], [-9.616, 9.616, 2.04], [-9.616, 13.462, 2.04], [-5.77, 5.77, 2.04], [-5.77, 9.616, 2.04], [-1.923, 3.846, 3.4], [-1.923, 7.693, 3.4], [-9.616, 11.539, 3.4], [1.923, 3.846, 3.4], [-5.77, 7.693, 3.4], [-5.77, 11.539, 3.4], [-11.539, 11.539, 4.76], [0.0, 3.846, 4.76], [-7.693, 7.693, 4.76], [-7.693, 11.539, 4.76], [-3.846, 3.846, 4.76], [-3.846, 7.693, 4.76], [-0.003, 1.909, 6.099], [0.006, 5.775, 6.122], [-7.732, 9.625, 6.13], [-7.704, 13.463, 6.143], [-3.848, 5.783, 6.093], [-3.865, 9.613, 6.139], [-1.938, 5.812, 7.449], [-9.652, 13.444, 7.483], [-1.902, 9.596, 7.458], [-1.896, 1.917, 7.468], [-5.823, 9.639, 7.491], [-9.641, 9.646, 7.538], [-1.846, 3.882, 8.763], [1.837, 3.819, 8.816], [-5.809, 7.677, 8.791], [-5.809, 11.564, 8.893], [-1.833, 7.697, 8.866], [-9.674, 11.58, 8.939], [-3.856, 7.748, 10.075], [-3.865, 11.344, 10.179], [-7.737, 11.52, 10.288], [-3.664, 3.684, 10.22], [3.716, 3.924, 10.239], [-0.018, 4.008, 10.249], [-0.766, 2.069, 11.361], [-3.55, 5.771, 11.275], [-7.666, 9.494, 11.395], [-3.859, 9.488, 11.62], [0.651, 5.703, 11.884], [-8.533, 13.971, 11.939], [-1.555, 6.711, 12.242], [-9.984, 10.182, 12.557], [-1.654, 9.156, 12.636], [-7.842, 11.869, 12.713], [0.926, 2.933, 12.985], [-5.822, 9.584, 13.038], [-1.771, 3.142, 13.59], [-10.81, 12.159, 13.621], [-5.848, 7.348, 13.725], [-3.294, 4.995, 13.696], [-8.123, 9.319, 13.795], [-0.294, 6.012, 14.324], [2.377, 4.06, 14.521], [-4.586, 10.888, 14.561], [-6.982, 13.159, 14.62], [-2.343, 8.566, 14.76], [-7.091, 10.804, 15.442], [-9.412, 13.127, 15.425], [-2.524, 6.301, 15.506], [-0.15, 3.84, 15.458], [-4.673, 8.406, 15.531], [1.658, 5.886, 15.868], [-0.404, 7.996, 16.092], [-5.142, 12.704, 16.157], [-2.879, 10.445, 16.184], [-7.418, 14.963, 16.153], [-8.879, 11.325, 17.016], [0.323, 2.041, 17.013], [-1.939, 4.404, 17.012], [-4.269, 6.63, 17.112], [-6.54, 9.005, 17.057], [-6.378, 11.477, 17.861], [-8.711, 13.801, 17.849], [0.526, 4.562, 17.776], [-1.753, 6.875, 17.872], [-4.071, 9.142, 17.905], [-6.305, 13.864, 18.587], [2.888, 4.65, 18.535], [0.64, 6.917, 18.58], [-1.708, 9.246, 18.629], [-3.981, 11.545, 18.619], [-8.244, 11.95, 19.494], [0.987, 2.717, 19.497], [-1.305, 5.018, 19.516], [-3.607, 7.309, 19.575], [-5.915, 9.631, 19.536], [-8.327, 9.531, 20.035], [-10.678, 11.852, 20.002], [-1.411, 2.611, 20.046], [-3.716, 4.886, 20.059], [-6.009, 7.219, 20.096], [-6.412, 11.451, 21.092], [-8.751, 13.777, 21.1], [0.503, 4.54, 21.108], [-1.793, 6.811, 21.175], [-4.1, 9.128, 21.164], [-6.322, 13.857, 21.588], [2.904, 4.639, 21.63], [0.62, 6.938, 21.682], [-1.691, 9.24, 21.701], [-4.009, 11.547, 21.646], [-8.257, 11.928, 22.497], [0.959, 2.737, 22.572], [-1.279, 4.991, 22.631], [-3.607, 7.317, 22.621], [-5.942, 9.636, 22.567], [-8.329, 9.549, 23.293], [-10.617, 11.866, 23.246], [-1.381, 2.612, 23.35], [-3.695, 4.93, 23.357], [-6.022, 7.255, 23.335], [-6.936, 13.198, 24.0], [2.282, 3.95, 24.12], [-0.021, 6.304, 24.182], [-2.368, 8.639, 24.202], [-4.69, 10.924, 24.151]]}}], "notes_on_the_results": {"notes": ["in 1 of its 2 cells the two crystals have mixed, so the interface isn't abrupt: the barrier there is that of the mixed layer found, and not of the contact's own crystal and face, and the interface energy includes the heat of that reaction, as far as this thin cell and short search let it go", "the search could add or remove atoms at the chemical potentials given, as if from a reservoir, and the interface energy includes what that gained; had the two crystals been their only source, with pure elements left over, the same cells would give 2.35 J/m², or less if those elements reacted in turn"]}, "run_times": ["structure search with the learned potential PET-MAD, 3 runs (136 to 211 atoms): 639 to 1,632 s each on 16 vCPUs (AMD EPYC, Intel Xeon).", "r²SCAN relaxation in our DFT code, 2 runs (136 to 211 atoms): 178 to 1,593 s each on 16 vCPUs (Intel Xeon).", "r²SCAN single point in our DFT code (136 atoms): 1,305 s on 16 vCPUs (Intel Xeon).", "r²SCAN single point in our DFT code (211 atoms): 257 s on 16 vCPUs (AMD EPYC)."]}